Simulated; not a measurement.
{"formula": "RbGdCu2P2", "space_group": "P-3m1", "property": "magnetic ground state among collinear orders", "method": {"name": "r²SCAN", "program": "dft", "known_error": "On compounds whose moments are Gd's in our tests, it told rightly whether a magnet has a net moment or is an antiferromagnet in 74 of 88, and gave a net moment to 14 of the 68 antiferromagnets. Its competing phases and elements may have used any of our builds. Put on one zero, their energies agreed within 0.13 meV per atom in nine of ten, but about one magnetic run in fifty ended in another state."}, "notes": ["The moments are spins alone, and a site's is that within a sphere whose radius is about 0.4 of its atom's shortest bond.", "r²SCAN can choose the wrong magnetic order in a metal."], "caution": "Some of these results are doubtful; see the notes after them.", "structure": {"cell": {"a": 4.023, "c": 9.067}, "sites": [["Rb", "1a", 0, 0, 0], ["Gd", "1b", 0, 0, 0.5], ["Cu", "2d", "1/3", "2/3", 0.29], ["P", "2d", "1/3", "2/3", 0.7004]], "relaxed_in": "r²SCAN", "starting_structure": "a calculated one from the Alexandria database"}, "values": {"magnetic_order": "antiferromagnetic", "kind_of_order_is_decided_in_this_method": false, "net_moment_μB_per_formula_unit": 0.0, "site_moments_μB": {"Gd": [7.03, -7.03], "P": [0.03, -0.03]}, "list_of_orders": [{"order": "parallel spins", "energy_meV_per_magnetic_atom": 0}, {"order": "the ground state's order (spins opposed in none of the Gd–Gd pairs at 4.02 Å, none at 6.97 Å and all at 9.07 Å)", "energy_meV_per_magnetic_atom": 1.4}, {"order": "spins opposed in 2/3 of the Gd–Gd pairs at 4.02 Å, 2/3 at 6.97 Å and all at 9.07 Å", "energy_meV_per_magnetic_atom": 2.1}, {"order": "spins opposed in 2/3 of the Gd–Gd pairs at 4.02 Å, 2/3 at 6.97 Å and none at 9.07 Å", "energy_meV_per_magnetic_atom": 2.2}]}, "ground_state": {"method": "r²SCAN", "program": "dft", "energy_above_hull_meV_per_atom": 0}, "notes_on_the_results": {"notes": ["By their coarse meshes of k-points, the list's energies can be several meV off.", "The magnetic order is undecided, since the lowest states are too close to rank with confidence. One of them has a net moment of 7.0 μB per formula unit, and the values are for another. Spins are parallel out to 8.05 Å, and opposed in all of the Gd–Gd pairs at 9.07 Å and in all at 9.92 Å. The spins form alternating (001) layers, 9.1 Å apart.", "This is the lowest state found from five collinear starts. The list's distances and energies, per Gd, are from rougher runs with fewer k-points, on the structure relaxed from parallel spins. With the full k-points, and relaxed only where that promised a gain, this state lies 0.4 meV per Gd below parallel spins. Relaxing this order promised next to no gain, so its structure is the one to which the parallel start relaxed. The list leaves out further states, from +6.3 up."]}}